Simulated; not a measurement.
{"formula": "Cu2SiSe3", "space_group": "Cmc2_1", "property": "electronic permittivity and Born charges", "method": {"name": "HSE06 perturbation theory, with the ions held, on the structure from r²SCAN", "program": "dft", "known_error": "In our tests of HSE06 on 19 crystals without moments, the electronic permittivity was typically 2% from the measured one, and at worst 35% too low."}, "notes": ["Those differ slightly, which adds to the error of any difference between the runs, and can by itself fail a check.", "The indices and the reflectance, at normal incidence, hold well below the gap and above the vibrations, and the polarisability is by Clausius and Mossotti's relation. A single permittivity is a mean over directions, and the single index and the reflectance follow from the mean electronic permittivity. The principal indices are listed lowest first, and the birefringence is their spread.", "Tensors have x along a and y in the plane of a and b, and a Born tensor is that of the atom at its site's listed position, with a row for each direction of the field. An element's sites are numbered in the structure's order.", "The structure's stability wasn't tested in HSE06.", "The remaining notes are on the crystal's structure and ground state.", "r²SCAN puts Cu's and Ag's filled d levels too high, so such a compound's gap is typically 0.6 to 1.1 eV too narrow, and can close."], "caution": "Some of these results are doubtful; see the notes after them.", "structure": {"cell": {"a": 11.557, "b": 6.717, "c": 6.399}, "sites": [["Cu", "8b", 0.1627, 0.1639, 0], ["Si", "4a", 0, 0.3303, 0.4717], ["Se", "4a", 0, 0.3391, 0.8485], ["Se", "8b", 0.1639, 0.1739, 0.3731]], "relaxed_in": "r²SCAN", "starting_structure": "a calculated one from the Open Quantum Materials Database"}, "values": {"electronic_permittivity": 7.95, "refractive_index": 2.82, "principal_refractive_indices": [2.765, 2.785, 2.906], "birefringence": 0.141, "reflectance_below_the_gap": 0.227, "electronic_polarisability_Å3_per_formula_unit": 20.7, "electronic_permittivity_tensor": [[7.75, 0, 0], [0, 7.65, 0], [0, 0, 8.44]], "born_charges_e": [{"site": "Cu", "mean": 0.83, "tensor": [[0.79, 0.08, -0.06], [0.15, 0.83, 0.02], [-0.1, 0.07, 0.88]]}, {"site": "Si", "mean": 2.77, "tensor": [[2.76, 0, 0], [0, 2.61, 0.51], [0, -0.27, 2.94]]}, {"site": "Se1", "mean": -1.53, "tensor": [[-0.78, 0, 0], [0, -1.67, -0.9], [0, -0.87, -2.13]]}, {"site": "Se2", "mean": -1.46, "tensor": [[-1.78, 0.33, 0.26], [0.38, -1.3, -0.17], [0.15, -0.06, -1.28]]}]}, "ground_state": {"method": "r²SCAN", "program": "dft", "energy_above_hull_meV_per_atom": 24, "magnetic_order": "none"}, "notes_on_the_results": {"notes": ["The field's k-mesh was a little too coarse. So HSE06's response is corrected by two thirds of the change that r²SCAN shows from that mesh to a converged one, since HSE06's electronic permittivity changed by about that share in our tests. Uncorrected, the mean electronic permittivity is 7.83.", "Where the gap without exact exchange is narrow or closed, as it is here, HSE06's electronic permittivity can be far off."]}, "run_times": {"this_property": ["HSE06 single point (12 atoms, 36 k-points): 33 s on 16 vCPUs (AMD EPYC).", "HSE06 DFPT permittivity and Born charges with their ground state, 2 runs (12 atoms): 55 min (126 k-points) and 56 min (36 k-points, 96-point k-mesh for the field's response in a reduced basis, 2×2×2 k-mesh for the exact exchange in that response) on 32 vCPUs.", "r²SCAN DFPT permittivity and Born charges with their ground state (12 atoms, 126 k-points): 8.0 min on 16 vCPUs (Intel Xeon).", "r²SCAN DFPT permittivity and Born charges with their ground state (12 atoms, 96 k-points, 336-point k-mesh for the density and further k-points of its own for the field's response): 3.5 min on 16 vCPUs (AMD EPYC).", "Together these used 62 vCPU-hours."]}}